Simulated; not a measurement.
{"formula": "BaNi3P3", "space_group": "Pm-3n", "property": "relaxed structure and formation energy", "method": {"name": "r²SCAN", "program": "dft", "known_error": "On compounds other than oxides and halides in our tests, it missed measured formation enthalpies by 0.06 eV per atom and volumes by 1.6% on average. Its competing phases and elements may have used any of our builds. Put on one zero, their energies agreed within 0.13 meV per atom in nine of ten, but about one magnetic run in fifty ended in another state."}, "notes": ["A learned potential took the relaxation's first steps, and DFT finished it. No distortion of lower symmetry was looked for, except any that an order of spins or orbitals brings, so the crystal may be unstable against one.", "The hull is built from a list of measured and predicted phases of these elements, in the same method. Most of those were relaxed by a learned potential and then loosely by DFT, which in a few left the potential's cell as it was.", "In our tests the cohesive energies of 22 transition metals missed by 0.4 eV per atom on average, and a compound carries its elements' errors in proportion.", "The states at the Fermi level are averaged over about 0.1 eV.", "The formation energy is relative to bcc Ba, ferromagnetic fcc Ni and black P (measured enthalpies usually start from red P or else from white P, which lies higher).", "Our list of phases has no other structure of this formula, so none was compared."], "structure": {"cell": {"a": 6.238}, "sites": [["Ba", "2a", 0, 0, 0], ["Ni", "6c", 0.25, 0, 0.5], ["P", "6d", 0.25, 0.5, 0]], "relaxed_in": "r²SCAN", "before_relaxation": {"source": "a calculated one from the Alexandria database", "space_group": "Pm-3n", "cell": {"a": 6.281}, "sites": [["Ba", "2a", 0, 0, 0], ["Ni", "6c", 0.25, 0, 0.5], ["P", "6d", 0.25, 0.5, 0]]}}, "values": {"formation_energy_eV_per_atom": -0.723, "energy_above_hull_meV_per_atom": 82, "cohesive_energy_eV_per_atom": 4.46, "band_gap_eV": 0.0, "states_at_fermi_level_per_eV_per_atom": 0.68, "unenhanced_sommerfeld_coefficient_mJ_per_K2_per_mol_of_atoms": 1.59, "density_g_per_cm3": 5.56, "volume_Å3_per_atom": 17.34, "magnetic_order": "none", "dimensions_of_bonding": 3, "is_polar": false, "nearest_neighbours_Å": {"Ni–P": 2.21, "Ba–Ni": 3.49}, "neighbours": {"Ba": "12 Ni at 3.49 Å and 12 P at 3.49 Å [BaP₁₂ icosahedron]", "Ni": "4 P at 2.21 Å, 2 Ni at 3.12 Å and 4 Ba at 3.49 Å [NiP₄ tetrahedron, angles 90 to 120°]", "P": "4 Ni at 2.21 Å and 4 Ba at 3.49 Å"}, "lowest_mixture_of_other_formulas": [{"formula": "BaNi9P5", "space_group": "P6_3/mmc", "share_of_atoms": 0.466, "formation_energy_eV_per_atom": -0.716, "structure_is_from": "the Materials Project"}, {"formula": "BaNi2P3", "space_group": "Cmcm", "share_of_atoms": 0.447, "formation_energy_eV_per_atom": -0.827, "structure_is_from": "Alexandria"}, {"formula": "Ba3P4", "space_group": "Fdd2", "share_of_atoms": 0.087, "formation_energy_eV_per_atom": -1.173, "structure_is_from": "the Materials Project"}], "energy_above_that_mixture_meV_per_atom": 82}, "notes_on_the_results": {"notes": ["Through its 12 P, Ba shares faces with 8 Ba and 12 Ni, edges with 6 Ba, and corners with 12 Ni. Through its 4 P, Ni shares faces with 4 Ba, edges with 2 Ni, and corners with 4 Ba and 8 Ni (Ni–P–Ni 120°).", "No lower state came from starting with parallel or opposed spins."]}, "run_times": {"relaxation_and_ground_state": ["The learned potential PET-OMat, first guess at the structure, which DFT may not use (14 atoms): 7 s on 4 vCPUs (Intel Xeon).", "r²SCAN single point, 8 runs (14 atoms): from 11 s (128 k-points, light settings) to 41 s (128 k-points, spin-polarised, light settings) on 4 vCPUs (Intel Xeon), summing to 2.9 min.", "r²SCAN single point, 3 runs (28 atoms, spin-polarised, light settings): from 7 s to 20 s (both of those: 64 k-points) on 16 vCPUs, summing to 40 s.", "r²SCAN relaxation (14 atoms, 256 k-points, 4 steps): 9 s on 16 vCPUs (Intel Xeon).", "r²SCAN single point with band energies, 2 runs (14 atoms, 256 k-points, bands at 44 k-points): 26 to 33 s each on 4 vCPUs (Intel Xeon).", "Together these used 29 vCPU-minutes."]}}